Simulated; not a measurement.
{"series": "Loss of StBu from MCl3(StBu) as a radical, in the gas", "what_changes": "the central atom, M", "about": "These values are gathered from the members' own records, and the series may have further members that aren't given here. A pair of members is compared in the methods that have both. The methods disagree on it if two put it in opposite orders, each by more than any stated margin, and it's otherwise too close to tell if one is within that margin. Signs are counted likewise. A percentage is null where the mean size is within the margin. Agreement between methods doesn't show that they're right.", "quantities": [{"quantity": "the reaction's enthalpy at 298 K, in kJ/mol", "methods_and_checks": [{"for": ["TiCl3(StBu)", "ZrCl3(StBu)", "HfCl3(StBu)"], "about": "Single points, in Gaussian bases, on PBE0-D3(BJ) structures, with shared vibrational and spin–orbit terms. CCSD(T) is in a triple-zeta basis, with MP2's correction to quadruple zeta. A member may never have been made. The check that follows covers only the members that are marked as within it. On 30 measured transition metals' bond enthalpies (nearly all to F, Cl or methyl, and none of them to Zr or Hf), ωB97M-V is off by a mean of 18 kJ/mol (4.8%), and passes the marks that were set beforehand."}, {"for": ["SiCl3(StBu)", "GeCl3(StBu)", "SnCl3(StBu)"], "about": "Single points, in Gaussian bases, on PBE0-D3(BJ) structures, with shared vibrational and spin–orbit terms. CCSD(T) is in a triple-zeta basis, with MP2's correction to quadruple zeta. A member may never have been made. The check that follows covers only the members that are marked as within it. On 36 measured main-group bond enthalpies (nearly all to H, halogens or alkyls, and none of them to Ga or In), ωB97M-V is off by a mean of 10 kJ/mol (3.1%), and passes the marks that were set beforehand."}], "members": [{"member": "TiCl3(StBu)", "note": "ωB97M-V's reaction energy is 36 kJ/mol below CCSD(T)'s 286 (both electronic), so the main value is unsure.", "ωB97M-V": 240.3, "PBE0-D3(BJ)": 260.5, "r²SCAN-D4": 288.2, "ωB97M(2)": 277.0, "CCSD(T)": 276.4}, {"member": "ZrCl3(StBu)", "ωB97M-V": 346.6, "PBE0-D3(BJ)": 350.0, "r²SCAN-D4": 350.4, "ωB97M(2)": 352.8, "CCSD(T)": 353.1}, {"member": "HfCl3(StBu)", "ωB97M-V": 375.5, "PBE0-D3(BJ)": 373.5, "r²SCAN-D4": 371.5, "ωB97M(2)": 381.7, "CCSD(T)": 378.8}, {"member": "SiCl3(StBu)", "ωB97M-V": 368.6, "PBE0-D3(BJ)": 352.6, "r²SCAN-D4": 342.1, "ωB97M(2)": 368.6, "CCSD(T)": 362.7}, {"member": "GeCl3(StBu)", "ωB97M-V": 296.9, "PBE0-D3(BJ)": 292.7, "r²SCAN-D4": 282.5, "ωB97M(2)": 307.9, "CCSD(T)": 306.8}, {"member": "SnCl3(StBu)", "ωB97M-V": 276.5, "PBE0-D3(BJ)": 269.7, "r²SCAN-D4": 260.0, "ωB97M(2)": 283.8, "CCSD(T)": 280.7}], "agreement": {"margin": 4.0, "all methods": {"on_each_member's_sign": {"agree": 6, "disagree": 0}, "on_each_pair's_order": {"agree": 12, "disagree": 3}}, "PBE0-D3(BJ) against ωB97M-V": {"on_each_member's_sign": {"agree": 6, "disagree": 0}, "on_each_pair's_order": {"agree": 14, "disagree": 0, "too_close_to_tell": 1}, "mean_difference": -0.9, "mean_absolute_difference_as_percent_of_the_mean_size": 2.8, "mean_absolute_difference_in_changes_between_members_as_percent_of_their_mean_size": 21.3}, "r²SCAN-D4 against ωB97M-V": {"on_each_member's_sign": {"agree": 6, "disagree": 0}, "on_each_pair's_order": {"agree": 12, "disagree": 3}, "mean_difference": -1.62, "mean_absolute_difference_as_percent_of_the_mean_size": 5.9, "mean_absolute_difference_in_changes_between_members_as_percent_of_their_mean_size": 44.2}, "ωB97M(2) against ωB97M-V": {"on_each_member's_sign": {"agree": 6, "disagree": 0}, "on_each_pair's_order": {"agree": 15, "disagree": 0}, "mean_difference": 11.2, "mean_absolute_difference_as_percent_of_the_mean_size": 3.5, "mean_absolute_difference_in_changes_between_members_as_percent_of_their_mean_size": 19.9}, "CCSD(T) against ωB97M-V": {"on_each_member's_sign": {"agree": 6, "disagree": 0}, "on_each_pair's_order": {"agree": 15, "disagree": 0}, "mean_difference": 9.02, "mean_absolute_difference_as_percent_of_the_mean_size": 3.5, "mean_absolute_difference_in_changes_between_members_as_percent_of_their_mean_size": 23.2}}}, {"quantity": "the length of the bond that breaks, in Å", "methods_and_checks": ["Relaxed in PBE0-D3(BJ), in the DFT code. On 33 measured gas-phase bond lengths, PBE0-D3(BJ) is off by a mean of 0.009 Å (0.5%), and passes the marks that were set beforehand."], "members": [{"member": "TiCl3(StBu)", "PBE0-D3(BJ)": 2.227}, {"member": "ZrCl3(StBu)", "PBE0-D3(BJ)": 2.387}, {"member": "HfCl3(StBu)", "PBE0-D3(BJ)": 2.375}, {"member": "SiCl3(StBu)", "PBE0-D3(BJ)": 2.092}, {"member": "GeCl3(StBu)", "PBE0-D3(BJ)": 2.174}, {"member": "SnCl3(StBu)", "PBE0-D3(BJ)": 2.356}]}]}